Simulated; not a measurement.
{"formula": "Tm2Ge2O7", "space_group": "P4_12_12", "property": "Bader charges", "method": {"name": "r²SCAN, with Bader's analysis of the density", "program": "our DFT code", "known_error": "In our tests on ten compounds of lanthanides with 4f in the core, our DFT code's charge on the lanthanide was 0.03 to 0.08 e higher than VASP's, and no other element's differed by more."}, "notes": ["Sites are numbered by element in the order of the structure's list, and are given only where an element's atoms differ by 0.05 e or more.", "A Bader charge is not an oxidation state: in a salt it's usually smaller, and in an alloy it also counts how the atoms share the space.", "Our own script averages the atoms' charges, and gives any maximum of the density on a bond between two like atoms of a non-metal or metalloid to those atoms.", "The remaining notes are on the crystal's structure and ground state.", "A real form can lie above another if it is made at high pressure or temperature. DFT can also misrank two forms, as r²SCAN puts rutile above anatase, and hcp Co above bcc.", "Tm is calculated as trivalent, with its 4f electrons held in the core, so their moment and levels are left out. Its PAW file is pslibrary's, regenerated with an added f projector that was set by agreement with VASP.", "Tm's empty 4f level may really lie below the conduction band, and narrow the gap.", "The gap in r²SCAN is usually too narrow, unless a real 4f level lies inside it."], "structure": {"cell": {"a": 6.727, "c": 12.25}, "sites": [["Tm", "8b", 0.1271, 0.3555, 0.1144], ["Ge", "8b", 0.1009, 0.1502, 0.632], ["O", "4a", 0.8041, 0.8041, 0], ["O", "8b", 0.0356, 0.0783, 0.8714], ["O", "8b", 0.0651, 0.6623, 0.1793], ["O", "8b", 0.1432, 0.321, 0.2938]], "relaxed_in": "r²SCAN", "starting_structure": "a calculated one from the Materials Project"}, "values": {"mean_charges_e": {"Tm": 2.26, "Ge": 2.48, "O": -1.36}, "charges_of_unlike_sites_e": {"O1": -1.32, "O2": -1.35, "O3": -1.38, "O4": -1.35}, "mean_basin_volumes_Å3": {"Tm": 12.1, "Ge": 7.8, "O": 14.1}}, "ground_state": {"method": "r²SCAN", "program": "our DFT code", "energy_above_hull_meV_per_atom": 19, "magnetic_order_without_4f_moments": "none"}, "notes_on_the_results": {"notes": ["The remaining notes are on the crystal's structure and ground state.", "The crystal lies 19 meV per atom above another structure of this formula, one built by analogy with a form of Ho₂Ge₂O₇, in space group Fd-3m."]}, "run_times": {"this_property": ["Our DFT code, r²SCAN single point with Bader charges (44 atoms, 64 k-points): 33 s on 16 vCPUs (AMD EPYC)."]}}